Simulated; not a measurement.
{"formula": "CoRhSb2", "space_group": "Pmma", "property": "band gap", "method": {"name": "HSE06, without phonons or spin–orbit coupling", "program": "dft", "known_error": "In our tests HSE06 closed several narrow gaps, of up to 0.3 eV, and an optical one of 0.75 eV. A zero can also be false where the real crystal has a lower symmetry."}, "notes": ["The run keeps the crystal's symmetry, so it could miss a gap that needs orbitals or charges to order.", "The remaining notes are on the crystal's structure and ground state.", "r²SCAN puts the magnetic metals Cr, Fe and Co too low in energy beside many of their compounds, so one that has been made can seem unstable, most of all where that element is among its competing phases.", "r²SCAN can give a metal moments that are too large, or that the real one lacks, and can choose the wrong order."], "values": {"band_gap_eV": 0.0}, "structure": {"cell": {"a": 5.419, "b": 3.924, "c": 6.809}, "sites": [["Co", "2a", 0, 0, 0], ["Rh", "2d", 0, 0.5, 0.5], ["Sb", "2e", 0.25, 0, 0.3227], ["Sb", "2f", 0.25, 0.5, 0.8426]], "relaxed_in": "r²SCAN", "starting_structure": "a calculated one from the Open Quantum Materials Database"}, "ground_state": {"method": "r²SCAN", "program": "dft", "energy_above_hull_meV_per_atom": 126, "band_gap_eV": 0.0, "band_gap_with_spin_orbit_eV": 0.0, "magnetic_order": "antiferromagnetic"}, "notes_on_the_results": {"notes": ["The remaining notes are on the crystal's structure and ground state.", "The crystal's relaxation began in space group Pmc2_1 with 8 atoms in the primitive cell, and ended within 0.03 Å of the higher symmetry of space group Pmma."]}, "run_times": {"this_property": ["HSE06 single point with band energies (16 atoms, 48 k-points, bands at 9 k-points, spin-polarised): 3.2 min on 16 vCPUs (AMD EPYC).", "HSE06 single point (16 atoms, 48 k-points, spin-polarised): 2.1 min on 16 vCPUs (AMD EPYC).", "Together these used 85 vCPU-minutes."]}}